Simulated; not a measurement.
{"material": "amorphous Y₀.₆Lu₀.₄O₁.₅ on GaP", "family": "amorphous insulators on silicon, germanium and other cubic channels", "design": {"channel": "GaP", "host": "Y", "guest": "Lu", "share": 0.4, "nitrogen": 0}, "what": "band alignment of amorphous Y₀.₆Lu₀.₄O₁.₅ and GaP(001), as the mean of 10 stacks", "method": "A stack is periodic, with two abrupt interfaces on GaP(001), and has no native oxide, interlayer, hydrogen or fixed charge. Both of the channel's faces end in Ga. The insulator has just enough extra anions to take the electrons of the faces' cut bonds. The insulator was melted and quenched between the faces by the learned potential PET-MAD, with every mass set to 25 u, under restraints that keep the channel whole, its back bonds free of anions, the anions apart and the film unpolarised. Then r²SCAN relaxed it for up to about eight steps at one k-point, with the channel's inner planes held, and lined up the two sides by the potentials at their atoms. The insulator's edges are medians over 6 cells of the glass alone, which PET-MAD quenched and r²SCAN relaxed. They are from PBE0 with 1/ε∞ of exact exchange, in one snapshot of PET-MAD's zero-point and 300 K vibrations. The channel's edges are HSE06's at r²SCAN's lattice, with the valence edge raised as spin–orbit coupling raises r²SCAN's. The code is our DFT code, but for the channel's lattice and spin–orbit shift and the glass's ε∞, which are VASP's. The optical permittivity is from r²SCAN in VASP.", "check_against_measurements": {"summary": "This method failed its check, against internal photoemission from one group on 12 channels and photoemission from seven groups on silicon. Between channels, a change in the insulator's conduction edge over the channel's valence edge was 0.68 eV off (root mean square), where 0.5 was allowed and predicting no change gives 0.70. A change of insulator was 0.69 eV off for electrons, against 0.64, and 0.87 for holes, against 0.92. Without silica, both were about twice as far off as predicting no change. Against internal photoemission, the conduction edges of insulators other than silica lay 0.5 eV too low on silicon, on average, and 0.5 eV too high on germanium. Barriers for holes were 0.7 eV too high on average, and Al₂O₃'s and HfO₂'s on silicon 0.9 to 2.3 eV too high. Nine of the alloy channels weren't compared, SiGe among them. The channel's gap, which the barrier for electrons subtracts, is unchecked, as are the density, the permittivity and the bonds.", "properties": {}}, "caveats": ["The potential feels no long-range field, and it sets where the ions near the interface end up, and so the interface's dipole. Melting eight pairs again in r²SCAN moved their mean barriers by up to 0.7 eV, and the standard errors leave that out.", "A stack has a gap if r²SCAN gives it over 0.3 eV at its one k-point. The others are averaged in, and the mean is unsound if they are the majority.", "By our own rule, a cell is partly crystallised if its cations' strongest Bragg peak is over half a perfect crystal's. Glassy ones have 0.15 to 0.4 of it, and some lie between.", "The hybrid's gaps of these glasses can miss those of real films by about 2 eV either way. Silica's is 9.9 eV against a measured 8.9 (Afanas'ev and Stesmans, 2000)."], "percent_of_stacks_with_a_gap": 100.0, "channel_gap_ev": 2.237, "values": {"electron_barrier_ev": 1.122, "hole_barrier_ev": 2.069, "insulator_gap_ev": 5.428, "density_g_cm3": 6.695, "optical_permittivity": 3.752}, "standard_errors_of_sampling": {"electron_barrier_ev": 0.102, "hole_barrier_ev": 0.088, "insulator_gap_ev": 0.089, "density_g_cm3": 0.019, "optical_permittivity": 0.017}, "standard_deviation_between_stacks_ev": 0.243, "with_the_glass_edges_from": {"r2scan": {"electron_barrier_ev": 0.671, "hole_barrier_ev": 0.929}, "hse06": {"electron_barrier_ev": 0.919, "hole_barrier_ev": 1.738}, "dielectric_dependent_pbe0_at_rest": {"electron_barrier_ev": 1.307, "hole_barrier_ev": 2.23}}, "partly_crystallised_but_counted_with_the_rest": {"stacks": "0 of 10", "cells_of_the_glass": "2 of 6"}, "definitions": "The barrier for holes is the channel's valence edge less the insulator's, and that for electrons is the insulator's conduction edge less the channel's. By our own rule, the glass's valence edge passes over one filled level for every 20 anions, which in oxides usually puts it 0.2 to 0.7 eV under the highest, and with nitrogen can put it further. Its conduction edge passes over up to as many empty levels that are spread over fewer than ten atoms.", "run_times": ["r²SCAN and HSE06 on the channel's crystal in our DFT code (8 atoms): 15 s on 16 vCPUs (AMD EPYC).", "melt, quench and vibrations of the glass with PET-MAD, 6 runs (100 atoms): 1,882 to 2,860 s each on 4 vCPUs (AMD EPYC).", "r²SCAN relaxation of the glass in our DFT code, 6 runs (100 atoms): 301 to 1,227 s each on 16 vCPUs (AMD EPYC, Intel Xeon).", "levels of the glass in our DFT code, once with HSE06 and twice with dielectric-dependent PBE0, 6 runs (100 atoms): 494 to 802 s each on 16 vCPUs (AMD EPYC, Intel Xeon).", "melt and quench of the insulator on the channel with PET-MAD, 10 runs (215 atoms): 1,007 to 3,226 s each on 16 vCPUs (AMD EPYC).", "r²SCAN relaxation of the stack in our DFT code, 10 runs (215 atoms): 233 to 725 s each on 16 vCPUs (AMD EPYC, Intel Xeon)."]}